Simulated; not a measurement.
{"formula": "B6O", "space_group": "R-3m", "property": "relaxed structure and ground state", "method": {"name": "HSEsol", "program": "dft", "in_general": "The crystal is relaxed with density functional theory in a plane-wave PAW code, using HSEsol, a hybrid of PBEsol with a quarter of exact exchange at short range, with spin. DFT starts from a learned potential's guess (PET-MAD or PET-OMat) where that lies near the starting structure, and from the starting structure too where the guess goes far. A few collinear magnetic orders are tried wherever a moment survives, and the relaxation keeps the starting symmetry unless such an order lowers it. All this is at 0 K, for perfectly ordered crystals, without zero-point energy, spin–orbit coupling, a Hubbard U or long-range dispersion forces. Here r²SCAN relaxes each crystal first and searches its magnetic orders. HSEsol then relaxes it again on a coarser k-mesh, and its energy is corrected to the usual mesh by the change that r²SCAN shows between the two. In HSE06, where we tested it, that leaves an error of about 2 meV per atom in an insulator, and up to 20 in a metal. Where both functionals give a crystal no moments and a gap of over 0.15 eV, and r²SCAN shows that the coarser mesh displaces its structure, that is corrected in the same way.", "caveats": ["HSEsol keeps HSE06's screening length, which HSE06's authors chose partly by its agreement with 13 solids' measured band gaps, and this crystal may have been among them."]}, "values": {"volume_Å3_per_atom": 7.19, "density_g_per_cm3": 2.67, "formation_energy_eV_per_atom": -0.76, "band_gap_eV": 2.83, "least_direct_gap_eV": 2.83, "magnetic_order": "none"}, "structure": {"cell": {"a": 5.34, "c": 12.223}, "sites": [["B", "18h", 0.1105, 0.8895, 0.3877], ["B", "18h", 0.1576, 0.8424, 0.1404], ["O", "6c", 0, 0, 0.122]], "relaxed_in": "HSEsol", "starting_structure": "a measured one from the Crystallography Open Database", "before_relaxation": {"space_group": "R-3m", "cell": {"a": 5.374, "c": 12.331}, "sites": [["B", "18h", 0.1123, 0.8877, 0.3877], ["B", "18h", 0.152, 0.848, 0.138], ["O", "6c", 0, 0, 0.125]]}}, "measured": ["Measured at an unlisted temperature: a = 5.374 Å and c = 12.331 Å (AIP Conference Proceedings 231, 201, 1991; COD 1540089). The relaxed volume is 2.1% smaller. In the measured cell, the relaxed fractional coordinates put every atom within 0.06 Å of its measured place."], "notes_on_the_results": {"notes": ["Relaxed B₆O: space group R-3m, 14 atoms in the primitive cell, 7.19 Å³ per atom, 2.67 g/cm³", "Neighbours: B1 has 6 B (1 at 1.69, 4 at 1.77 and 1 at 1.80 Å). B2 has 1 O at 1.47 Å and 5 B (2 at 1.75, 2 at 1.77 and 1 at 1.80 Å). O has 3 B at 1.47 Å.", "Formation energy: −0.760 eV per atom, from α-rhombohedral B (space group R-3m) and O₂ molecules.", "Magnetism: no moments.", "r²SCAN had relaxed the crystal to 7.31 Å³ per atom.", "Band gap (HSEsol): 2.83 eV, direct, at the zone-boundary point k = (0, 0, 1.5). On this structure r²SCAN's gap is 2.19 eV, and direct. Here k is in the reciprocal axes of the conventional cell."]}, "run_times": {"this_calculation": ["r²SCAN single point, 4 runs (14 atoms): from 4 s (4×4×4 k-mesh) to 8 s (432 k-points) on 4 vCPUs, summing to 24 s.", "r²SCAN relaxation (14 atoms, 108 k-points, 6 steps): 6 s on 4 vCPUs (Intel Xeon).", "HSEsol relaxation (14 atoms, 4×4×4 k-mesh, 4 steps): 16 s on 16 vCPUs (AMD EPYC).", "r²SCAN single point with band energies, 2 runs (14 atoms, 108 k-points): 5 s (bands at 66 k-points) and 7 s (bands at 3 k-points) on 4 vCPUs (AMD EPYC).", "HSEsol single point with band energies (14 atoms, 108 k-points, bands at 2 k-points): 16 s on 16 vCPUs (Intel Xeon).", "Together these used 11 vCPU-minutes."]}}